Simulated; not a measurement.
{"formula": "Mg5Au4", "space_group": "P6_3/mcm", "property": "plasma frequency and Fermi velocity", "method": {"name": "r²SCAN", "program": "The DFT code and BoltzTraP2 26.3.1", "known_error": "In our tests on 28 metals, its plasma frequencies missed the measured ones by 13% in the median and were mostly too high, most of all in the magnets Fe and FeSn, at 1.7 and 2.6 times the measured."}, "notes": ["BoltzTraP2 interpolated the bands from 6600 irreducible k-points. The sums over the Fermi surface are at 300 K, without spin–orbit coupling. The plasma frequency is Drude's, unscreened. All electrons are taken to have one mean free path λ, which isn't calculated. Correlations that make electrons heavier are left out."], "values": {"plasma_frequency_eV": 5.83, "rms_fermi_velocity_1e5_m_per_s": 9.58, "resistivity_times_mean_free_path_1e-16_ohm_m2": 14.5, "lowest_plasma_frequency_eV": 5.58, "highest_plasma_frequency_eV": 6.31, "resistivity_times_mean_free_path_along_best_axis_1e-16_ohm_m2": 11.9, "resistivity_times_mean_free_path_along_worst_axis_1e-16_ohm_m2": 16.3}, "structure": {"cell": {"a": 8.15, "c": 5.699}, "sites": [["Mg", "4d", "1/3", "2/3", 0], ["Mg", "6g", 0.291, 0, 0.25], ["Au", "2b", 0, 0, 0], ["Au", "6g", 0.6205, 0, 0.25]], "relaxed_in": "r²SCAN", "starting_structure": "a calculated one from the Alexandria database"}, "ground_state": {"method": "r²SCAN", "program": "dft", "energy_above_hull_meV_per_atom": 40, "magnetic_order": "none"}, "notes_on_the_results": {"notes": ["The plasma frequency is 5.58 eV in the ab plane and 6.31 along c, with a root mean square of 5.83. On their own k-mesh, these sums have 0.26 states per eV and atom at the Fermi level.", "The resistivity times λ is 16.3 × 10⁻¹⁶ Ω m² in the ab plane and 11.9 along c, with a harmonic mean of 14.5."]}, "run_times": {"this_property": ["r²SCAN single point with band energies, 25 runs (18 atoms, 175 k-points): from 11 s (bands at 35 k-points) to 91 s (bands at 733 k-points) on 16 vCPUs (Intel Xeon), summing to 21 min.", "BoltzTraP2, band interpolation and Boltzmann transport, 6 runs (18 atoms, 8 bands): from 7 s (35 irreducible k-points) to 92 s (2,448 irreducible k-points) on 4 vCPUs (AMD EPYC), summing to 2.7 min.", "BoltzTraP2, band interpolation and Boltzmann transport (18 atoms, 8 bands, 6,600 irreducible k-points): 4.1 min on 32 vCPUs (Intel Xeon).", "Together these used 8.1 vCPU-hours."]}}